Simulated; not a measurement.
{"formula": "SrFe2(PO4)2", "space_group": "P2_1/c", "property": "effective masses", "method": {"name": "r²SCAN+U without spin–orbit coupling or phonons, as the bare bands' conductivity masses, averaged over each edge's carriers at 300 K", "program": "The DFT code and BoltzTraP2 26.3.1"}, "notes": ["A carrier's mass is the harmonic mean over directions.", "The distance to the next band is the least at one k-point, among the states within 0.1 eV of the edge.", "The moments are held in their order, which a real crystal may have lost at 300 K. Another order, even of nearly the same energy, can halve or double a heavy mass.", "Values are capped at 50 mₑ. A heavier mass is only rough, and the interpolation's noise can make it far too light.", "These masses can depend strongly on the U, and with the same U two codes differed by a quarter in one of our tests. Real carriers in such a crystal may hop as small polarons, which are left out.", "Coordinates of k are in the reciprocal axes of the conventional cell.", "The remaining notes are on the crystal's structure and ground state.", "In our tests on oxides, the gap in r²SCAN with a U missed measured ones by 0.5 eV on average, and was about as often too wide as too narrow.", "r²SCAN+U can choose the wrong magnetic order, or give one to a crystal that really has none."], "caution": "Some of these results are doubtful; see the notes after them.", "values": {"electron_mass_mₑ": "over 50", "electron_masses_by_direction_mₑ": {"along b": 23, "along c": "over 50", "normal to the bc plane": "over 50"}, "electron_density_of_states_mass_mₑ": 18, "effective_density_of_conduction_states_at_300_K_per_cm3": 1.9e+21, "conduction_bottom_at": "near k = (0.16, 0.1, 0.06)", "distance_to_the_next_conduction_band_of_its_spin_eV": 0.03, "hole_mass_mₑ": "over 50", "hole_masses_by_direction_mₑ": {"along [101]": "over 50", "along b": "over 50", "at 8° from [10−1]": "over 50"}, "hole_density_of_states_mass_mₑ": 23, "effective_density_of_valence_states_at_300_K_per_cm3": 2.8e+21, "valence_top_at": "zone-boundary point k = (0, 0.5, 0)", "distance_to_the_next_valence_band_of_its_spin_eV": 0.02}, "structure": {"cell": {"a": 9.387, "b": 6.874, "c": 10.552, "beta": 109.57}, "sites": [["Sr", "4e", 0.1963, 0.1207, 0.4836], ["Fe", "4e", 0.2145, 0.6061, 0.665], ["Fe", "4e", 0.4187, 0.651, 0.3826], ["P", "4e", 0.0758, 0.6463, 0.3782], ["P", "4e", 0.4648, 0.1709, 0.3295], ["O", "4e", 0.0503, 0.684, 0.9623], ["O", "4e", 0.0722, 0.0826, 0.2274], ["O", "4e", 0.1532, 0.0159, 0.9797], ["O", "4e", 0.1919, 0.6956, 0.3059], ["O", "4e", 0.3634, 0.6536, 0.1412], ["O", "4e", 0.3904, 0.5131, 0.8621], ["O", "4e", 0.3935, 0.2062, 0.1768], ["O", "4e", 0.4347, 0.1584, 0.9142]], "relaxed_in": "r²SCAN+U (U = 2.5 eV on Fe)", "starting_structure": "a calculated one from the Materials Project"}, "ground_state": {"method": "r²SCAN+U", "program": "dft", "energy_above_hull_meV_per_atom": 0, "magnetic_order": "antiferromagnetic"}, "notes_on_the_results": {"notes": ["The conduction band comes within 0.02 eV of its bottom at a point near k = (0.12, 0.1, 0.01) too.", "Electrons, whose edge lies at a point near k = (0.16, 0.1, 0.06): 22.7 mₑ along b, 270 along c and 980 normal to the bc plane, with a harmonic mean of 62. Their band comes within 0.02 eV of that edge at a point near k = (0.12, 0.1, 0.01). Their density-of-states mass, with all bands and valleys, is 18.0 mₑ. At the edge's own wavevector, the next band of its spin lies 0.07 eV higher. Among the states within 0.1 eV of the edge, that vertical distance falls to about 0.03 eV.", "Holes, whose edge lies at the zone-boundary point k = (0, 0.5, 0): 220 mₑ along [101], 390 along b and 2400 at 8° from [10−1], with a harmonic mean of 400. Their density-of-states mass, with all bands and valleys, is 23.2 mₑ. At the edge's own wavevector, the next band of its spin lies 0.05 eV lower. Among the states within 0.1 eV of the edge, that vertical distance falls to about 0.02 eV."], "on_the_method": {"known_error": "We have no test on magnets or on bands as narrow as its electrons' and holes', whose masses depend strongly on the functional and the U, and whose real carriers often hop as small polarons."}}, "run_times": {"this_property": ["r²SCAN+U single point with band energies, 7 runs (52 atoms, 72 k-points, spin-polarised): from 83 s (bands at 1 k-point) to 5.2 min (bands at 160 k-points) on 16 vCPUs (AMD EPYC), summing to 24 min.", "BoltzTraP2, band interpolation and Boltzmann transport (52 atoms, 26 bands, 130 irreducible k-points): 8 s on 4 vCPUs (AMD EPYC).", "Together these used 6.3 vCPU-hours."]}}